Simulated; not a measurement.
{"formula": "Ba2AsSe4", "space_group": "P2_1/m", "property": "relaxed structure and formation energy", "method": {"name": "r²SCAN+rVV10", "program": "dft"}, "notes": ["The hull is built from a list of measured and predicted phases of these elements, in the same method. Most of those were relaxed by a learned potential and then loosely by DFT, which in a few left the potential's cell as it was.", "The states at the Fermi level are averaged over about 0.1 eV.", "A label such as Ba1 counts that element's sites, in the structure's order.", "The formation energy is relative to bcc Ba, grey As and trigonal Se.", "Our list of phases has no other structure of this formula, so none was compared."], "structure": {"cell": {"a": 6.728, "b": 6.994, "c": 9.625, "beta": 111.34}, "sites": [["Ba", "2e", 0.2251, 0.25, 0.0545], ["Ba", "2e", 0.2656, 0.25, 0.5687], ["As", "2e", 0.775, 0.25, 0.2001], ["Se", "2e", 0.6321, 0.25, 0.4067], ["Se", "2e", 0.6384, 0.25, 0.9138], ["Se", "4f", 0.0133, 0.5105, 0.2614]], "relaxed_in": "r²SCAN+rVV10", "before_relaxation": {"source": "a calculated one from the Alexandria database", "space_group": "P2_1/m", "cell": {"a": 6.915, "b": 7.1, "c": 9.671, "beta": 110.87}, "sites": [["Ba", "2e", 0.2265, 0.25, 0.0548], ["Ba", "2e", 0.2663, 0.25, 0.5695], ["As", "2e", 0.7797, 0.25, 0.2007], ["Se", "2e", 0.6256, 0.25, 0.4008], ["Se", "2e", 0.6396, 0.25, 0.9162], ["Se", "4f", 0.015, 0.5115, 0.2621]]}}, "values": {"formation_energy_eV_per_atom": -1.408, "energy_above_hull_meV_per_atom": 71, "cohesive_energy_eV_per_atom": 4.03, "band_gap_eV": 0.0, "states_at_fermi_level_per_eV_per_atom": 0.36, "unenhanced_sommerfeld_coefficient_mJ_per_K2_per_mol_of_atoms": 0.84, "density_g_per_cm3": 5.24, "volume_Å3_per_atom": 30.13, "magnetic_order": "none", "dimensions_of_bonding": 3, "is_polar": false, "nearest_neighbours_Å": {"As–Se": 2.36, "Ba–Se": 3.33}, "neighbours": {"Ba1": "9 Se at 3.33 to 3.68 Å and 1 As at 3.45 Å [1 more As at 3.77 Å]", "Ba2": "8 Se (2 at 3.35, 4 at 3.36 and 2 at 3.56 Å) [1 more Se at 3.97 Å]", "As": "4 Se (2 at 2.36, 1 at 2.50 and 1 at 2.57 Å) and 1 Ba at 3.45 Å", "Se1": "1 As at 2.50 Å and 4 Ba (1 at 3.36, 1 at 3.50 and 2 at 3.56 Å)", "Se2": "1 As at 2.57 Å and 5 Ba at 3.36 to 3.68 Å", "Se3": "1 As at 2.36 Å and 4 Ba at 3.33 to 3.37 Å"}, "lowest_mixture_of_other_formulas": [{"formula": "Ba2As2Se5", "space_group": "P2_1", "share_of_atoms": 0.643, "formation_energy_eV_per_atom": -1.222, "structure_is_from": "the Materials Project"}, {"formula": "BaSe", "space_group": "Fm-3m", "share_of_atoms": 0.214, "formation_energy_eV_per_atom": -2.395, "structure_is_from": "the Materials Project"}, {"formula": "BaSe3", "space_group": "P-42_1m", "share_of_atoms": 0.143, "formation_energy_eV_per_atom": -1.266, "structure_is_from": "the Materials Project"}], "energy_above_that_mixture_meV_per_atom": 71}, "notes_on_the_results": {"notes": ["DFT reaches this structure both by itself and after a learned potential has taken the relaxation's first steps. No distortion of lower symmetry was looked for, except any that an order of spins or orbitals brings, so the crystal may be unstable against one.", "Through its 9 Se, Ba1 shares faces with 4 Ba and 1 As, edges with 4 Ba and 3 As, and corners with 9 Ba. Through its 8 Se, Ba2 shares faces with 2 Ba, edges with 6 Ba and 3 As, and corners with 7 Ba and 2 As. Through its 4 Se, As shares a face with 1 Ba, edges with 6 Ba, and corners with 2 Ba.", "No moments survive from a start with parallel spins."], "on_the_method": {"known_error": "On compounds with a large volume per atom in our tests, it missed measured formation enthalpies by 0.06 eV per atom and volumes by 1.7% on average. Its competing phases and elements may have used any of our builds. Put on one zero, their energies agreed within 0.13 meV per atom in nine of ten, but about one magnetic run in fifty ended in another state."}}, "run_times": {"relaxation_and_ground_state": ["The learned potential PET-MAD, first guess at the structure, which DFT may not use (14 atoms): 12 s on 4 vCPUs (AMD EPYC).", "r²SCAN+rVV10 single point, 2 runs (14 atoms, 24 k-points, spin-polarised): 35 to 37 s each on 4 vCPUs (Intel Xeon).", "r²SCAN+rVV10 single point, 3 runs (14 atoms): from 14 s (72 k-points, spin-polarised, light settings) to 30 s (216 k-points) on 16 vCPUs (Intel Xeon), summing to 62 s.", "r²SCAN+rVV10 relaxation, 3 runs (14 atoms): from 18 s (36 k-points, 7 steps) to 36 s (96 k-points, 8 steps) on 16 vCPUs (Intel Xeon), summing to 78 s.", "r²SCAN+rVV10 single point with band energies (14 atoms, 120 k-points, bands at 174 k-points): 23 s on 16 vCPUs (AMD EPYC).", "Together these used 49 vCPU-minutes."]}}